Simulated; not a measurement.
{"material": "amorphous SiO₂/largely crystalline HfO₂ with an oxide layer of 75% Ba and 25% Ca", "family": "dipole layers between amorphous silica and largely crystalline hafnia", "design": {"dopant": "Ca", "codopant": "Ba", "share": 75}, "added_cations_1e14_per_cm2": {"Ba": 5.44, "Ca": 1.81}, "method": "Learned potentials made this structure. NEP89 quenched the two films, and PET-MAD relaxed them, and then, with every mass set to 25 u, melted the middle of the stack at 5000 K, held it at 3200 K for 4.5 ps, cooled it to 1400 K in 9 ps and then to 100 K, and relaxed it. r²SCAN at 500 eV (PAW, Γ point, dipole correction) then relaxed it for up to 12 steps, towards 0.12 eV/Å. Atoms tagged 0 stayed where the potentials put them, and those tagged 2 moved as one body. The undoped stacks' and crystalline oxides' values were calculated beforehand in the DFT code, with the same PAW files. A threshold shift is the vacuum step of a blank, which is the same stack with a layer of HfO₂, less this stack's.", "check_against_measurements": "This method missed its check: for six elements, differences between mean shifts were 0.32 V off, where 0.25 was allowed and predicting no change gives 0.44. That supports a large change's direction, and not its size. The other quantities are unchecked. No measured shift was compared for Ba. No measured shift was compared for Ca.", "limits": "There is no silicon channel, gate metal or fixed charge, and the layer was put at the interface by hand. The potentials have no explicit long-range electrostatics. PET-MAD's energies favour large dipoles more than r²SCAN's do, so it probably exaggerates differences between layers. The slab's free faces can set its gap. The melt's height is fixed by an assumed volume for each oxide, which the added thickness mostly repeats.", "note": "This is one small glass. Its step scatters from glass to glass by 0.6 to 1.2 V, depending on the layer, so only the mean of many is a prediction. A state's shares are as the DFT code divides it among the atoms, and another division would give other shares.", "zero_of_the_shifts": "The blank only adds HfO₂ to HfO₂, which should shift nothing, yet its vacuum step lies 0.26 ± 0.05 V from that of the stack with no layer, for an unknown cause. So the zero of these shifts is unsure by about that much, and those from the blank were mostly more negative than the measured ones.", "threshold_shift_of_all_cells_V": {"mean": -1.33, "standard_error": 0.085, "cells": 128, "mean_from_the_stack_with_no_layer": -1.065}, "r2SCAN": {"vacuum_step_hafnia_less_silica_eV": 1.145, "slab_gap_eV": 3.031, "highest_filled_state_shares": {"Si": 0.0, "O": 0.95, "Hf": 0.05, "Ba": 0.0, "Ca": 0.0}, "lowest_empty_state_shares": {"Si": 0.23, "O": 0.7, "Hf": 0.01, "Ba": 0.05, "Ca": 0.01}, "threshold_shift_V": -2.997, "largest_force_left_eV_per_angstrom": 0.094, "dopants": {"Ba": {"effective_coordination_number": 5.33, "oxygen_bond_angstrom": 2.723, "share_of_its_oxygens_on_Si": 0.42, "share_of_its_oxygens_on_Hf": 0.58}, "Ca": {"effective_coordination_number": 5.46, "oxygen_bond_angstrom": 2.407, "share_of_its_oxygens_on_Si": 0.0, "share_of_its_oxygens_on_Hf": 1.0}}, "Si_O_Si_bridges": 46, "oxygens_on_one_Si": 4, "O_O_bonds": 0}, "structure_from_the_learned_potentials": {"cell_angstrom": [10.5, 10.5, 29.0], "elements": "Si Si Si O O O O O Si O O O O O O O O O Si O Si O O O Si O O O O O Si O Si O O Si Si O Si Si Si O O O Si O O O Si O O Si O Si Si O O O O O O O O Si O O O Si Si O Si Si Hf O O Hf Hf O Hf O O O O O O Hf O Hf O Hf Hf O O Hf Hf O O O O Hf O O Hf O O O O Hf Hf Hf O Hf O O O O O Hf O O O O O Hf O Hf Hf O Hf O O O Hf O Hf O O O O O Hf O O O Ba Ba Ba O O Ca O Ba Ba Ba O O O O Ca O", "tags": "1010001100100101101101001010101101011000111101100110110100011001010110001221222122211212222212121222111211211122111121211121212211112222212111211111111111111111", "positions_angstrom": [[5.316, 9.349, 10.411], [5.356, 6.507, 5.654], [5.5, 1.584, 9.014], [4.18, 5.397, 5.493], [1.628, 4.806, 5.421], [1.114, 8.47, 7.588], [4.826, 2.28, 10.316], [4.859, 3.923, 12.292], [8.049, 5.33, 5.865], [6.78, 2.412, 8.318], [0.211, 1.67, 12.318], [6.089, 2.103, 5.802], [2.906, 4.525, 7.717], [2.807, 2.288, 12.142], [0.042, 10.028, 5.789], [8.886, 3.264, 11.5], [4.956, 6.549, 12.356], [6.75, 5.894, 5.06], [3.031, 5.57, 8.94], [6.103, 9.309, 11.814], [1.043, 8.726, 5.995], [5.597, 8.016, 9.524], [2.514, 9.02, 5.436], [9.442, 9.755, 8.122], [0.358, 1.781, 9.273], [4.476, 9.098, 7.34], [3.665, 9.234, 10.647], [7.927, 3.803, 6.374], [1.941, 10.197, 12.202], [8.487, 1.21, 6.571], [9.792, 4.228, 10.52], [1.652, 1.242, 10.082], [0.017, 8.71, 8.745], [6.077, 4.249, 15.705], [3.513, 2.834, 5.78], [1.686, 1.239, 11.714], [9.214, 1.62, 11.579], [0.571, 7.324, 5.335], [4.574, 1.642, 6.153], [4.758, 7.742, 8.174], [4.483, 2.362, 11.948], [9.524, 1.193, 10.039], [5.874, 0.099, 9.565], [5.114, 1.335, 12.948], [0.358, 5.767, 5.774], [0.324, 3.375, 9.626], [0.906, 9.236, 9.98], [5.62, 6.753, 7.236], [9.351, 6.058, 8.3], [1.63, 5.789, 9.742], [8.86, 5.048, 9.493], [4.083, 9.208, 5.759], [4.111, 5.225, 10.106], [1.477, 6.043, 11.321], [9.804, 0.37, 6.993], [9.69, 7.392, 9.157], [4.896, 7.964, 5.034], [0.142, 5.61, 7.395], [4.504, 1.344, 7.758], [8.107, 0.712, 12.271], [2.559, 5.24, 12.215], [0.369, 1.413, 7.698], [4.37, 0.25, 5.335], [4.185, 5.298, 11.769], [9.456, 5.36, 5.039], [1.766, 7.597, 11.718], [3.315, 7.041, 8.34], [2.091, 9.049, 11.047], [7.363, 9.797, 12.831], [8.207, 6.273, 7.186], [3.06, 4.377, 6.094], [7.349, 2.369, 6.782], [9.512, 1.574, 16.84], [9.879, 5.161, 23.909], [6.382, 7.968, 23.965], [5.209, 5.904, 16.508], [1.132, 9.119, 23.534], [9.881, 10.411, 23.91], [8.13, 3.868, 23.538], [5.125, 0.427, 18.11], [1.131, 7.649, 22.143], [1.129, 5.124, 21.951], [2.88, 5.161, 23.905], [9.592, 9.193, 19.881], [8.36, 4.511, 17.992], [2.881, 1.285, 22.435], [1.195, 7.738, 18.544], [8.133, 9.118, 23.538], [6.378, 2.718, 23.966], [6.38, 1.282, 22.44], [1.13, 3.869, 23.533], [8.128, 2.397, 22.152], [6.593, 9.106, 19.467], [2.882, 6.535, 22.435], [4.64, 1.757, 19.511], [4.639, 10.374, 21.952], [1.349, 5.547, 17.332], [2.882, 7.971, 23.96], [4.636, 5.125, 21.953], [4.631, 3.869, 23.535], [5.007, 7.032, 18.248], [1.745, 3.917, 19.437], [1.138, 9.221, 19.914], [8.131, 7.648, 22.149], [9.974, 6.247, 20.323], [5.401, 3.597, 19.529], [8.13, 5.122, 21.955], [1.154, 5.816, 19.484], [8.012, 4.688, 16.072], [4.662, 9.051, 18.658], [4.633, 7.649, 22.147], [9.878, 1.283, 22.438], [2.914, 6.332, 20.3], [9.747, 1.605, 20.298], [8.416, 8.582, 12.813], [3.755, 6.673, 15.463], [8.13, 10.372, 21.955], [2.206, 7.396, 16.694], [6.38, 5.159, 23.912], [3.187, 9.148, 19.883], [10.47, 0.328, 15.775], [2.858, 1.416, 20.422], [1.129, 10.374, 21.951], [8.01, 10.443, 19.764], [9.884, 7.97, 23.961], [4.679, 5.452, 19.725], [4.634, 9.119, 23.536], [1.128, 2.398, 22.144], [1.088, 2.025, 19.62], [8.199, 0.541, 17.838], [4.021, 4.816, 17.726], [0.514, 2.578, 17.672], [6.382, 6.532, 22.439], [4.631, 2.399, 22.146], [9.88, 6.534, 22.437], [6.381, 10.409, 23.914], [2.882, 10.411, 23.904], [6.576, 1.383, 20.328], [2.879, 2.721, 23.959], [3.399, 9.056, 16.927], [2.358, 3.721, 17.295], [9.078, 5.475, 14.574], [9.881, 2.72, 23.963], [7.098, 6.626, 16.297], [7.625, 6.189, 12.552], [4.206, 8.625, 13.838], [8.116, 7.122, 18.858], [2.315, 2.886, 15.541], [3.225, 2.109, 18.043], [2.107, 0.547, 16.677], [8.556, 2.739, 15.56], [0.587, 3.885, 14.116], [9.206, 8.535, 15.342], [5.897, 1.651, 15.507], [1.099, 0.21, 18.672], [1.133, 7.993, 15.304], [6.395, 6.106, 20.352], [6.732, 9.934, 14.296], [7.694, 3.704, 20.057], [0.003, 5.317, 11.577]]}, "structure_after_r2SCAN": {"cell_angstrom": [10.5, 10.5, 29.0], "elements": "Si Si Si O O O O O Si O O O O O O O O O Si O Si O O O Si O O O O O Si O Si O O Si Si O Si Si Si O O O Si O O O Si O O Si O Si Si O O O O O O O O Si O O O Si Si O Si Si Hf O O Hf Hf O Hf O O O O O O Hf O Hf O Hf Hf O O Hf Hf O O O O Hf O O Hf O O O O Hf Hf Hf O Hf O O O O O Hf O O O O O Hf O Hf Hf O Hf O O O Hf O Hf O O O O O Hf O O O Ba Ba Ba O O Ca O Ba Ba Ba O O O O Ca O", "tags": "1010001100100101101101001010101101011000111101100110110100011001010110001221222122211212222212121222111211211122111121211121212211112222212111211111111111111111", "positions_angstrom": [[5.35, 9.343, 10.406], [5.356, 6.507, 5.654], [5.505, 1.579, 9.019], [4.18, 5.397, 5.493], [1.628, 4.806, 5.421], [1.114, 8.47, 7.588], [4.826, 2.272, 10.303], [4.877, 3.911, 12.272], [8.049, 5.33, 5.865], [6.78, 2.412, 8.318], [0.225, 1.664, 12.26], [6.089, 2.103, 5.802], [2.906, 4.525, 7.717], [2.8, 2.304, 12.096], [0.042, 10.028, 5.789], [8.897, 3.282, 11.466], [5.033, 6.567, 12.261], [6.75, 5.894, 5.06], [3.045, 5.566, 8.944], [6.18, 9.31, 11.774], [1.043, 8.726, 5.995], [5.615, 8.022, 9.5], [2.514, 9.02, 5.436], [9.442, 9.755, 8.122], [0.369, 1.801, 9.265], [4.476, 9.098, 7.34], [3.694, 9.234, 10.634], [7.927, 3.803, 6.374], [1.954, 10.202, 12.163], [8.487, 1.21, 6.571], [9.811, 4.246, 10.512], [1.67, 1.242, 10.038], [0.017, 8.71, 8.745], [6.538, 4.374, 15.373], [3.513, 2.834, 5.78], [1.699, 1.236, 11.673], [9.224, 1.652, 11.546], [0.571, 7.324, 5.335], [4.574, 1.642, 6.153], [4.758, 7.742, 8.174], [4.48, 2.357, 11.942], [9.528, 1.217, 10.002], [5.889, 0.092, 9.538], [5.072, 1.273, 12.902], [0.358, 5.767, 5.774], [0.345, 3.393, 9.61], [0.921, 9.233, 9.964], [5.62, 6.753, 7.236], [9.351, 6.058, 8.3], [1.646, 5.796, 9.727], [8.871, 5.038, 9.468], [4.083, 9.208, 5.759], [4.144, 5.202, 10.07], [1.503, 6.045, 11.311], [9.804, 0.37, 6.993], [9.688, 7.395, 9.142], [4.896, 7.964, 5.034], [0.142, 5.61, 7.395], [4.504, 1.344, 7.758], [8.102, 0.766, 12.221], [2.615, 5.254, 12.171], [0.369, 1.413, 7.698], [4.37, 0.25, 5.335], [4.248, 5.306, 11.74], [9.456, 5.36, 5.039], [1.762, 7.6, 11.696], [3.315, 7.041, 8.34], [2.114, 9.04, 11.03], [7.454, 9.809, 12.774], [8.207, 6.273, 7.186], [3.06, 4.377, 6.094], [7.349, 2.369, 6.782], [9.937, 1.7, 16.618], [10.33, 5.227, 23.654], [6.833, 8.034, 23.71], [5.646, 6.007, 16.259], [1.584, 9.185, 23.279], [10.332, 10.477, 23.656], [8.581, 3.934, 23.283], [5.604, 0.539, 17.857], [1.582, 7.715, 21.888], [1.58, 5.19, 21.696], [3.331, 5.227, 23.65], [10.056, 9.288, 19.605], [8.794, 4.551, 17.77], [3.332, 1.351, 22.18], [1.647, 7.828, 18.325], [8.584, 9.184, 23.283], [6.829, 2.784, 23.711], [6.831, 1.348, 22.185], [1.581, 3.935, 23.278], [8.579, 2.463, 21.897], [7.073, 9.197, 19.183], [3.333, 6.601, 22.18], [5.09, 1.823, 19.307], [5.09, 10.44, 21.698], [1.841, 5.637, 17.078], [3.333, 8.037, 23.706], [5.087, 5.191, 21.698], [5.082, 3.935, 23.28], [5.435, 7.123, 17.986], [2.201, 4.002, 19.164], [1.597, 9.322, 19.696], [8.582, 7.714, 21.894], [10.426, 6.324, 20.066], [5.828, 3.656, 19.304], [8.581, 5.188, 21.7], [1.614, 5.897, 19.258], [8.452, 4.784, 15.872], [5.149, 9.151, 18.375], [5.084, 7.715, 21.892], [10.33, 1.349, 22.183], [3.376, 6.414, 20.041], [10.179, 1.693, 20.024], [8.556, 8.65, 12.68], [4.169, 6.75, 15.253], [8.581, 10.438, 21.7], [2.66, 7.502, 16.514], [6.831, 5.225, 23.657], [3.656, 9.272, 19.566], [10.884, 0.488, 15.505], [3.287, 1.515, 20.17], [1.58, 10.44, 21.696], [8.476, 10.542, 19.514], [10.335, 8.036, 23.706], [5.137, 5.525, 19.485], [5.085, 9.185, 23.281], [1.58, 2.464, 21.889], [1.532, 2.125, 19.38], [8.625, 0.648, 17.582], [4.535, 4.862, 17.472], [1.002, 2.657, 17.385], [6.833, 6.598, 22.184], [5.082, 2.465, 21.891], [10.331, 6.6, 22.182], [6.832, 10.475, 23.659], [3.333, 10.477, 23.649], [7.031, 1.462, 20.075], [3.33, 2.787, 23.704], [3.898, 9.173, 16.628], [2.855, 3.804, 17.048], [9.565, 5.616, 14.44], [10.332, 2.786, 23.708], [7.542, 6.726, 16.015], [7.682, 6.244, 12.75], [4.288, 8.856, 13.815], [8.583, 7.214, 18.632], [2.849, 2.978, 15.288], [3.707, 2.188, 17.793], [2.526, 0.652, 16.466], [9.034, 2.869, 15.305], [0.91, 3.829, 14.032], [9.69, 8.654, 15.095], [6.161, 1.742, 15.463], [1.546, 0.307, 18.445], [1.659, 8.204, 15.104], [6.853, 6.171, 20.077], [6.859, 9.951, 14.244], [8.131, 3.769, 19.848], [0.036, 5.319, 11.549]]}, "run_times": ["melt and quench of 2 cells with the learned potential PET-MAD, 64 runs (160 atoms): 2,040 to 4,809 s each on 4 vCPUs (AMD EPYC, Intel Xeon).", "r²SCAN relaxation, 128 runs (160 atoms): 93 to 1,182 s each on 16 vCPUs (AMD EPYC, Intel Xeon).", "HSE06 single point, 4 runs (160 atoms): 399 to 710 s each on 16 vCPUs (AMD EPYC, Intel Xeon)."]}